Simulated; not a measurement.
{"formula": "KBiSn2Br8", "space_group": "P2/m", "property": "band gap", "method": {"name": "HSE06, without phonons or spin–orbit coupling, but for the values that name the coupling", "program": "dft", "known_error": "In our tests on 56 compounds of Tl, Pb or Bi, HSE06 without spin–orbit coupling missed the measured gap by 0.5 eV on average, and was usually too wide."}, "notes": ["The change that spin–orbit coupling makes to the gap is from HSE06 made self-consistent with it.", "If this is a halide perovskite, its gap with the coupling is far too narrow: in our tests by 0.5 eV with germanium, and in static cubic cells by 1.1 to 2.1 with tin and 1.5 with lead.", "Coordinates of k are in the reciprocal axes of the conventional cell."], "structure": {"cell": {"a": 6.787, "b": 8.836, "c": 7.107, "beta": 90.91}, "sites": [["K", "1a", 0, 0, 0], ["Bi", "1b", 0, 0.5, 0], ["Sn", "2l", 0.5, 0.2477, 0.5], ["Br", "2m", 0.2635, 0, 0.6297], ["Br", "2n", 0.2298, 0.5, 0.6629], ["Br", "4o", 0.2587, 0.2721, 0.1503]], "relaxed_in": "r²SCAN+rVV10", "starting_structure": "a calculated one from the Alexandria database"}, "values": {"band_gap_eV": 2.26, "gap_type": "indirect", "valence_top_at": "zone-boundary point k = (0, 0.5, 0)", "conduction_bottom_at": "zone-boundary point k = (0, 0, 0.5)", "least_direct_gap_eV": 2.57, "least_direct_gap_at": "zone-boundary point k = (0.5, 0, 0)", "band_gap_with_spin_orbit_eV": 1.63, "least_direct_gap_with_spin_orbit_eV": 1.91}, "ground_state": {"method": "r²SCAN+rVV10", "program": "dft", "energy_above_hull_meV_per_atom": 55, "band_gap_eV": 1.91, "band_gap_with_spin_orbit_eV": 1.32, "magnetic_order": "none"}, "run_times": {"this_property": ["HSE06 single point with band energies, 2 runs (12 atoms): 11 s (8 k-points, bands at 1 k-point) and 23 s (24 k-points, bands at 5 k-points) on 16 vCPUs (Intel Xeon).", "HSE06+SOC single point with band energies (12 atoms, 8 k-points, bands at 1 k-point): 51 s on 16 vCPUs (Intel Xeon).", "Together these used 23 vCPU-minutes."]}}